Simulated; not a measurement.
{"formula": "NbNiAu", "space_group": "P-6m2", "property": "orbital make-up of the electronic states", "method": {"name": "r²SCAN, with Löwdin's projections of the states", "program": "our DFT code", "known_error": "In our tests on 61 crystals, our DFT code and VASP agreed within 0.05 eV on a centre and 1 point on a share nine times in ten, but another choice of orbitals often changes a share by 10 to 60% of itself, and typically moves a centre by 0.1 eV, or by 0.3 for an early metal's d and 0.7 for a metal's p."}, "notes": ["Our DFT code projects the states on free atoms' orbitals, made orthogonal by Löwdin's method, and our own script averages over energy, so counts and shares are approximate.", "A shell's centre is the mean energy of the middle 80% of its filled states, over all its element's atoms, and its marks are the means around their 10% and 90% points. Its count includes its share of the bonds, so a formally empty shell has one too.", "Energies are from the Fermi level, and states are counted down to −12 eV, or −17 for Nb 4d. A shell may have gaps between its marks, so its centre is a mean and needn't be a level. Weight in a distant band can pull a mark far out, and the centre too.", "Densities of states are of both spins, and are converged to about 5%, except beside narrow peaks and in dips. Those at the Fermi level are averaged over about 0.1 eV, so beside a steep edge they take in its tail.", "The rest of the states lies in shells that aren't named, such as most elements' outer s, or in no orbital, as between the atoms. Most metals' empty p shells aren't projected on, so their neighbours' counts and shares take in part of that weight.", "These states are calculated without spin–orbit coupling, which would split Au 5d."], "values": {"filled_shells": {"Nb 4d": {"electrons_per_atom": 4.4, "centre_eV": -2.27, "lower_mark_eV": -6.0, "upper_mark_eV": -0.3}, "Ni 3d": {"electrons_per_atom": 8.8, "centre_eV": -1.42, "lower_mark_eV": -3.0, "upper_mark_eV": -0.6}, "Au 5d": {"electrons_per_atom": 9.5, "centre_eV": -5.39, "lower_mark_eV": -6.5, "upper_mark_eV": -2.7}}, "states_at_the_fermi_level_per_eV_per_atom": 0.74, "mean_states_per_eV_per_atom_in_ranges_from_the_fermi_level": {"−1.5 to 0 eV": 1.71, "−0.3 to 0 eV": 0.95, "0 to 0.3 eV": 0.56, "0 to 1.5 eV": 0.42}, "shares_at_the_fermi_level_percent": {"Nb 4d": 44, "Ni 3d": 37, "Au 5d": 6, "the rest": 14}, "states_at_the_fermi_level_per_eV_per_atom_of_its_element": {"Nb 4d": 0.97, "Ni 3d": 0.81, "Au 5d": 0.13}}, "structure": {"cell": {"a": 4.386, "c": 2.708}, "sites": [["Nb", "1a", 0, 0, 0], ["Ni", "1d", "1/3", "2/3", 0.5], ["Au", "1f", "2/3", "1/3", 0.5]], "relaxed_in": "r²SCAN", "starting_structure": "a calculated one from the Alexandria database"}, "ground_state": {"method": "r²SCAN", "program": "our DFT code", "energy_above_hull_meV_per_atom": 99, "magnetic_order": "none", "kind_of_order_is_decided_in_this_method": false}, "notes_on_the_results": {"notes": ["Within 1.5 eV of the Fermi level the density of states, per eV and atom and averaged over about 0.1 eV, is highest (2.61) at −0.70 eV. It stays above half of that from −1.93 to −0.48 eV, which reaches beyond those 1.5 eV. Within 1.5 eV of the Fermi level it is lowest (0.29) at +0.75 eV."]}, "run_times": {"this_property": ["Our DFT code, r²SCAN single point with density of states (3 atoms, 1,053 k-points, 6,936-point k-mesh for the density of states): 40 s on 4 vCPUs (Intel Xeon)."]}}